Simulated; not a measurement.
{"material": "amorphous SiO₂/largely crystalline HfO₂ with an oxide layer of 50% Al and 50% Zr", "family": "dipole layers between amorphous silica and largely crystalline hafnia", "design": {"dopant": "Al", "codopant": "Zr", "share": 50}, "added_cations_1e14_per_cm2": {"Al": 3.63, "Zr": 3.63}, "method": "Learned potentials made this structure. NEP89 quenched the two films, and PET-MAD relaxed them, and then, with every mass set to 25 u, melted the middle of the stack at 5000 K, held it at 3200 K for 4.5 ps, cooled it to 1400 K in 9 ps and then to 100 K, and relaxed it. r²SCAN at 500 eV (PAW, Γ point, dipole correction) then relaxed it for up to 12 steps, towards 0.12 eV/Å. Atoms tagged 0 stayed where the potentials put them, and those tagged 2 moved as one body. The undoped stacks' and crystalline oxides' values were calculated beforehand in the DFT code, with the same PAW files. A threshold shift is the vacuum step of a blank, which is the same stack with a layer of HfO₂, less this stack's.", "check_against_measurements": "This method missed its check: for six elements, differences between mean shifts were 0.32 V off, where 0.25 was allowed and predicting no change gives 0.44. That supports a large change's direction, and not its size. The other quantities are unchecked. Measured with Al alone, in other stacks: +40 mV for each 10¹⁴/cm² (Suarez-Segovia et al., IEEE Electron Device Letters), and +0.12 V for 0.56 nm of its oxide (Zheng et al., IEEE Transactions on Electron Devices, 2022). No measured shift was compared for Zr.", "limits": "There is no silicon channel, gate metal or fixed charge, and the layer was put at the interface by hand. The potentials have no explicit long-range electrostatics. PET-MAD's energies favour large dipoles more than r²SCAN's do, so it probably exaggerates differences between layers. The slab's free faces can set its gap. The melt's height is fixed by an assumed volume for each oxide, which the added thickness mostly repeats.", "note": "This is one small glass. Its step scatters from glass to glass by 0.6 to 1.2 V, depending on the layer, so only the mean of many is a prediction. A state's shares are as the DFT code divides it among the atoms, and another division would give other shares.", "zero_of_the_shifts": "The blank only adds HfO₂ to HfO₂, which should shift nothing, yet its vacuum step lies 0.26 ± 0.05 V from that of the stack with no layer, for an unknown cause. So the zero of these shifts is unsure by about that much, and those from the blank were mostly more negative than the measured ones.", "threshold_shift_of_all_cells_V": {"mean": 0.092, "standard_error": 0.076, "cells": 128, "mean_from_the_stack_with_no_layer": 0.357}, "r2SCAN": {"vacuum_step_hafnia_less_silica_eV": -0.737, "slab_gap_eV": 4.314, "highest_filled_state_shares": {"O": 0.94, "Si": 0.0, "Hf": 0.06, "Al": 0.0, "Zr": 0.0}, "lowest_empty_state_shares": {"O": 0.4, "Si": 0.0, "Hf": 0.57, "Al": 0.0, "Zr": 0.03}, "threshold_shift_V": -0.365, "largest_force_left_eV_per_angstrom": 0.094, "dopants": {"Al": {"effective_coordination_number": 3.95, "oxygen_bond_angstrom": 1.776, "share_of_its_oxygens_on_Si": 0.54, "share_of_its_oxygens_on_Hf": 0.23}, "Zr": {"effective_coordination_number": 4.13, "oxygen_bond_angstrom": 2.008, "share_of_its_oxygens_on_Si": 0.61, "share_of_its_oxygens_on_Hf": 0.33}}, "Si_O_Si_bridges": 39, "oxygens_on_one_Si": 18, "O_O_bonds": 0}, "structure_from_the_learned_potentials": {"cell_angstrom": [10.5, 10.5, 29.0], "elements": "O Si O Si O O Si Si O Si O Si O O O O Si O O O O Si Si O O O Si O O O O O Si O O O O Si O O O O Si O O Si Si Si O O O Si O O Si O O O O O O Si Si O O O O O Si Si Si Si O O O O O Hf O Hf O Hf O O O O Hf O O O Hf O O O Hf Hf O O O O O Hf O O O Hf O O O O O Hf Hf Hf Hf Hf Hf O O Hf O O O O Hf Hf O Hf O O Hf O Hf O O O O Hf Hf Hf O O O O Al O O O O O Al O O Al O Zr O O O Zr Zr Al O O Zr O", "tags": "1100011110000011101010000110011010101000100101000000110010011111111111001212111211112212122112111112212212221221121221222122121222221111221212111111111111111111111111", "positions_angstrom": [[2.788, 8.394, 13.276], [6.834, 0.669, 12.959], [5.775, 4.204, 5.677], [0.482, 7.724, 6.32], [7.397, 4.171, 7.687], [2.871, 4.102, 10.187], [5.613, 9.197, 11.168], [3.485, 5.415, 10.966], [9.101, 1.62, 17.799], [7.151, 4.893, 6.24], [1.87, 5.605, 8.555], [2.647, 4.184, 8.566], [4.549, 8.046, 6.578], [10.038, 4.964, 7.552], [6.784, 2.713, 9.731], [5.12, 5.15, 10.759], [6.088, 6.343, 10.083], [0.224, 9.252, 5.776], [7.93, 7.567, 9.518], [6.677, 8.81, 7.691], [5.863, 9.839, 12.642], [1.114, 0.074, 6.228], [10.056, 5.0, 5.92], [2.691, 8.866, 8.481], [0.391, 0.531, 7.596], [8.952, 7.557, 11.935], [0.416, 0.628, 13.597], [0.072, 7.45, 7.896], [1.223, 1.496, 5.447], [10.089, 6.012, 10.035], [8.208, 0.5, 12.073], [8.544, 4.627, 5.416], [2.946, 8.456, 10.022], [0.797, 4.043, 5.44], [0.193, 9.553, 12.985], [3.434, 2.932, 5.731], [6.666, 9.867, 10.115], [5.918, 7.465, 7.209], [4.088, 4.281, 7.83], [10.306, 6.548, 5.438], [6.611, 4.349, 13.542], [8.363, 1.619, 7.782], [0.286, 5.98, 8.576], [0.021, 1.61, 12.41], [2.669, 10.062, 6.282], [10.261, 4.178, 15.898], [9.507, 0.617, 8.404], [7.537, 9.067, 9.036], [5.611, 6.534, 8.501], [2.092, 7.518, 6.268], [8.942, 9.605, 8.509], [4.738, 3.371, 6.634], [8.64, 3.087, 11.603], [9.724, 1.171, 9.934], [7.131, 2.637, 8.171], [1.788, 3.089, 7.694], [7.487, 5.574, 10.647], [5.706, 2.26, 7.404], [6.842, 6.506, 6.272], [10.151, 0.619, 15.024], [4.098, 9.42, 10.64], [9.236, 1.605, 11.423], [5.689, 4.203, 14.838], [5.834, 7.595, 11.092], [1.994, 0.803, 13.834], [3.286, 6.889, 10.268], [3.004, 5.513, 12.471], [1.586, 8.776, 10.87], [1.375, 8.549, 12.442], [8.746, 6.695, 10.645], [1.808, 2.898, 6.056], [3.081, 8.616, 6.916], [2.537, 2.702, 16.689], [2.093, 8.864, 23.58], [7.169, 7.883, 17.426], [5.593, 8.862, 23.576], [5.649, 5.356, 19.777], [0.324, 6.767, 19.535], [0.773, 3.586, 14.835], [3.844, 2.464, 23.142], [2.034, 5.278, 19.826], [3.708, 1.263, 19.472], [9.044, 10.434, 19.965], [3.806, 7.973, 17.874], [3.846, 3.934, 21.751], [7.345, 3.933, 21.76], [5.648, 4.35, 17.899], [2.102, 6.421, 23.525], [2.013, 10.466, 19.893], [0.342, 3.937, 21.764], [7.342, 2.46, 23.147], [5.912, 5.509, 15.863], [5.615, 0.327, 19.875], [9.092, 6.42, 23.532], [3.876, 6.703, 19.427], [8.927, 3.769, 18.47], [3.794, 10.488, 17.97], [7.577, 5.376, 17.918], [2.042, 6.304, 15.302], [2.096, 3.613, 23.572], [7.347, 1.208, 21.561], [5.509, 9.216, 17.757], [3.851, 6.462, 21.566], [0.335, 1.211, 21.566], [9.136, 7.779, 19.53], [5.596, 5.051, 22.048], [0.34, 9.182, 21.766], [7.346, 6.46, 21.57], [6.833, 0.367, 17.531], [3.842, 9.182, 21.76], [9.091, 3.611, 23.58], [7.626, 1.708, 16.226], [2.373, 3.915, 18.235], [3.844, 7.713, 23.153], [2.182, 9.14, 18.225], [0.343, 7.716, 23.16], [9.093, 5.052, 22.056], [1.809, 2.375, 19.366], [5.594, 1.168, 23.512], [7.343, 7.712, 23.156], [3.842, 1.207, 21.56], [0.863, 7.41, 17.674], [7.345, 9.18, 21.762], [5.594, 6.418, 23.526], [0.12, 1.092, 19.354], [0.341, 2.464, 23.15], [4.302, 2.996, 18.722], [5.594, 10.296, 22.043], [0.345, 6.463, 21.574], [9.091, 8.864, 23.584], [2.091, 10.3, 22.049], [5.59, 3.61, 23.573], [7.403, 6.869, 19.408], [4.133, 4.003, 14.498], [7.009, 2.951, 18.579], [9.293, 5.25, 19.853], [2.091, 1.172, 23.517], [9.091, 10.3, 22.05], [7.519, 1.139, 19.415], [2.096, 5.053, 22.05], [6.017, 1.932, 12.397], [9.089, 1.169, 23.523], [0.328, 4.211, 17.51], [3.843, 5.331, 17.875], [0.322, 9.876, 16.075], [5.106, 9.055, 15.814], [0.71, 7.141, 12.981], [9.786, 5.785, 15.77], [9.225, 2.55, 19.994], [0.427, 10.231, 17.796], [0.64, 6.978, 16.013], [2.077, 9.487, 16.035], [2.107, 7.839, 19.823], [2.313, 6.543, 13.663], [8.797, 3.482, 16.136], [7.641, 6.599, 15.988], [10.259, 8.355, 15.303], [8.001, 7.524, 14.371], [5.678, 7.95, 19.52], [6.747, 3.575, 11.574], [3.647, 9.858, 14.816], [9.523, 7.914, 13.591], [6.108, 3.094, 16.052], [7.263, 0.819, 14.509], [2.742, 2.619, 14.816], [4.182, 1.177, 14.951]]}, "structure_after_r2SCAN": {"cell_angstrom": [10.5, 10.5, 29.0], "elements": "O Si O Si O O Si Si O Si O Si O O O O Si O O O O Si Si O O O Si O O O O O Si O O O O Si O O O O Si O O Si Si Si O O O Si O O Si O O O O O O Si Si O O O O O Si Si Si Si O O O O O Hf O Hf O Hf O O O O Hf O O O Hf O O O Hf Hf O O O O O Hf O O O Hf O O O O O Hf Hf Hf Hf Hf Hf O O Hf O O O O Hf Hf O Hf O O Hf O Hf O O O O Hf Hf Hf O O O O Al O O O O O Al O O Al O Zr O O O Zr Zr Al O O Zr O", "tags": "1100011110000011101010000110011010101000100101000000110010011111111111001212111211112212122112111112212212221221121221222122121222221111221212111111111111111111111111", "positions_angstrom": [[2.902, 8.105, 13.182], [6.928, 0.501, 12.92], [5.775, 4.204, 5.677], [0.482, 7.724, 6.32], [7.397, 4.171, 7.687], [2.894, 4.034, 10.159], [5.61, 9.101, 11.152], [3.582, 5.312, 10.92], [9.468, 1.094, 17.711], [7.151, 4.893, 6.24], [1.87, 5.605, 8.555], [2.647, 4.184, 8.566], [4.549, 8.046, 6.578], [10.038, 4.964, 7.552], [6.832, 2.68, 9.735], [5.201, 5.052, 10.689], [6.139, 6.28, 10.06], [0.224, 9.252, 5.776], [7.942, 7.562, 9.526], [6.677, 8.81, 7.691], [5.884, 9.716, 12.627], [1.114, 0.074, 6.228], [10.056, 5.0, 5.92], [2.691, 8.866, 8.481], [0.391, 0.531, 7.596], [9.021, 7.519, 11.931], [0.56, 0.35, 13.595], [0.072, 7.45, 7.896], [1.223, 1.496, 5.447], [10.111, 5.991, 10.031], [8.244, 0.338, 11.948], [8.544, 4.627, 5.416], [2.964, 8.359, 9.998], [0.797, 4.043, 5.44], [0.289, 9.28, 13.006], [3.434, 2.932, 5.731], [6.624, 9.826, 10.102], [5.918, 7.465, 7.209], [4.088, 4.281, 7.83], [10.306, 6.548, 5.438], [6.892, 4.186, 13.573], [8.363, 1.619, 7.782], [0.286, 5.98, 8.576], [0.064, 1.346, 12.456], [2.669, 10.062, 6.282], [10.544, 3.726, 15.813], [9.507, 0.617, 8.404], [7.537, 9.067, 9.036], [5.611, 6.534, 8.501], [2.092, 7.518, 6.268], [8.942, 9.605, 8.509], [4.738, 3.371, 6.634], [8.757, 2.954, 11.622], [9.806, 1.138, 9.92], [7.131, 2.637, 8.171], [1.788, 3.089, 7.694], [7.548, 5.533, 10.628], [5.706, 2.26, 7.404], [6.842, 6.506, 6.272], [10.362, 0.268, 15.055], [4.099, 9.325, 10.638], [9.318, 1.457, 11.432], [5.922, 3.818, 14.804], [5.863, 7.507, 11.094], [2.15, 0.477, 13.721], [3.347, 6.796, 10.249], [3.187, 5.296, 12.44], [1.599, 8.612, 10.844], [1.46, 8.303, 12.411], [8.774, 6.68, 10.64], [1.808, 2.898, 6.056], [3.081, 8.616, 6.916], [2.789, 2.211, 16.548], [2.424, 8.239, 23.472], [7.455, 7.328, 17.356], [5.924, 8.237, 23.468], [5.98, 4.755, 19.686], [0.639, 6.175, 19.441], [1.037, 3.178, 14.71], [4.174, 1.839, 23.034], [2.334, 4.686, 19.734], [4.03, 0.679, 19.369], [9.371, 9.85, 19.849], [4.125, 7.424, 17.766], [4.177, 3.309, 21.643], [7.676, 3.308, 21.652], [5.947, 3.793, 17.823], [2.432, 5.796, 23.416], [2.365, 9.875, 19.793], [0.673, 3.312, 21.655], [7.673, 1.835, 23.038], [6.099, 5.054, 15.91], [5.941, -0.274, 19.741], [9.423, 5.795, 23.423], [4.19, 6.149, 19.331], [9.247, 3.213, 18.376], [4.1, 9.949, 17.841], [7.893, 4.81, 17.837], [2.23, 5.958, 15.206], [2.427, 2.987, 23.464], [7.678, 0.582, 21.452], [5.82, 8.676, 17.664], [4.182, 5.837, 21.458], [0.666, 0.586, 21.457], [9.446, 7.178, 19.468], [5.926, 4.426, 21.94], [0.671, 8.557, 21.658], [7.677, 5.835, 21.461], [7.2, -0.218, 17.418], [4.172, 8.557, 21.651], [9.422, 2.986, 23.472], [7.914, 1.246, 16.193], [2.681, 3.35, 18.148], [4.175, 7.088, 23.044], [2.493, 8.579, 18.119], [0.674, 7.09, 23.051], [9.424, 4.427, 21.948], [2.134, 1.794, 19.252], [5.925, 0.543, 23.404], [7.674, 7.087, 23.048], [4.173, 0.582, 21.452], [1.122, 6.919, 17.598], [7.676, 8.554, 21.654], [5.925, 5.793, 23.417], [0.444, 0.541, 19.274], [0.672, 1.839, 23.042], [4.608, 2.417, 18.604], [5.925, 9.671, 21.935], [0.676, 5.838, 21.466], [9.422, 8.238, 23.476], [2.422, 9.674, 21.941], [5.921, 2.985, 23.464], [7.709, 6.289, 19.332], [4.399, 3.615, 14.364], [7.341, 2.329, 18.334], [9.623, 4.653, 19.766], [2.422, 0.547, 23.408], [9.422, 9.674, 21.942], [7.86, 0.553, 19.312], [2.427, 4.428, 21.942], [6.156, 1.826, 12.425], [9.42, 0.544, 23.415], [0.632, 3.736, 17.413], [4.134, 4.77, 17.801], [0.6, 9.476, 16.017], [5.378, 8.617, 15.71], [0.809, 6.869, 12.906], [10.029, 5.322, 15.698], [9.49, 1.976, 19.91], [0.753, 9.711, 17.738], [0.821, 6.563, 15.943], [2.341, 9.049, 15.919], [2.429, 7.254, 19.713], [2.431, 6.296, 13.589], [9.105, 2.988, 16.05], [7.888, 6.055, 15.919], [10.457, 7.974, 15.276], [8.202, 7.086, 14.362], [5.975, 7.366, 19.44], [6.881, 3.483, 11.601], [3.934, 9.448, 14.73], [9.66, 7.645, 13.592], [6.376, 2.641, 15.914], [7.477, 0.484, 14.429], [2.998, 2.229, 14.676], [4.426, 0.775, 14.796]]}, "run_times": ["melt and quench of 2 cells with the learned potential PET-MAD, 64 runs (166 atoms): 2,160 to 4,729 s each on 4 vCPUs (Intel Xeon).", "r²SCAN relaxation, 128 runs (166 atoms): 83 to 837 s each on 16 vCPUs (AMD EPYC, Intel Xeon).", "HSE06 single point, 4 runs (166 atoms): 379 to 714 s each on 16 vCPUs (AMD EPYC, Intel Xeon)."]}